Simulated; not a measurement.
{"formula": "ZnV3O8", "space_group": "Cm", "property": "band gap", "method": {"name": "HSE06, without phonons or spin–orbit coupling", "program": "dft", "known_error": "In our tests on seven magnetic oxides of Ti or V, HSE06's gap was 0.9 to 2.2 eV wider than the measured one."}, "notes": ["The least direct gap is taken within one spin.", "HSE06's band edges were sought on its k-mesh, at points where the ground state's bands lie at or near their edges, and where its own levels pointed to a narrower gap. So a place that symmetry doesn't fix is usually taken from those bands, and is only rough.", "HSE06 can hold up moments and open a false gap in a compound that is really a metal, as many with one d electron or a mixed valence are.", "Coordinates of k are in the reciprocal axes of the conventional cell.", "The remaining notes are on the crystal's structure and ground state.", "r²SCAN+U can choose the wrong magnetic order, or give one to a crystal that really has none.", "A U can give moments to a compound with one d electron that really has none, as it does the metal SrVO₃, and VO₂, whose ions really pair."], "caution": "The crystal's structure or ground state is in some doubt; see the notes after the results.", "structure": {"cell": {"a": 12.074, "b": 3.658, "c": 6.478, "beta": 106.25}, "sites": [["Zn", "2a", 0, 0, 0], ["V", "2a", 0.101, 0, 0.5708], ["V", "2a", 0.2969, 0, 0.0177], ["V", "2a", 0.4005, 0, 0.5886], ["O", "2a", 0.0706, 0, 0.312], ["O", "2a", 0.1527, 0, 0.9408], ["O", "2a", 0.2511, 0, 0.6509], ["O", "2a", 0.339, 0, 0.3082], ["O", "2a", 0.4421, 0, 0.922], ["O", "2a", 0.566, 0, 0.6085], ["O", "2a", 0.8179, 0, 0.0102], ["O", "2a", 0.9429, 0, 0.6265]], "relaxed_in": "r²SCAN+U (U = 1 eV on V)", "starting_structure": "a calculated one from the Alexandria database"}, "values": {"band_gap_eV": 1.69, "gap_type": "indirect", "valence_top_at": "near k = (0, 0.45, 0)", "conduction_bottom_at": "zone-boundary point k = (1, 0, 0)", "least_direct_gap_eV": 1.91, "least_direct_gap_at": "zone-boundary point k = (0, 0, 0.5)", "sizes_of_the_largest_moments_within_atomic_spheres_μB": {"V": 0.74}}, "ground_state": {"method": "r²SCAN+U", "program": "dft", "energy_above_hull_meV_per_atom": 62, "band_gap_eV": 0.5, "magnetic_order": "ferromagnetic", "kind_of_order_is_decided_in_this_method": false}, "notes_on_the_results": {"notes": ["Both edges belong to the majority spin.", "The remaining notes are on the crystal's structure and ground state.", "The crystal lies 62 meV per atom above another structure of this formula, a measured one (COD 1525827) in space group Iba2.", "The magnetic order is undecided, since the lowest states are too close to rank with confidence."]}, "run_times": {"this_property": ["HSE06 single point with band energies (12 atoms, 72 k-points, bands at 8 k-points, spin-polarised): 51 s on 16 vCPUs (AMD EPYC)."]}}